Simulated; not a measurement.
{"formula": "Sr3CrTi2O9", "space_group": "C2/m", "property": "dielectric response", "method": {"name": "r²SCAN+U (U = 1 eV on Cr and 1.4 eV on Ti) finite displacements for the vibrations and the Born charges, by forces and Berry phases, and HSE06 perturbation theory for the electronic permittivity, at 0 K, in its magnetic order and averaged over that order's domains", "program": "dft", "known_error": "In our tests of this method on magnetic insulators in which HSE06 gave a value, most of them with a U, the electronic permittivity was typically 5% from the measured one (12 crystals, whose mean errors reached 10%), and the static one typically 7% (15, many measured at room temperature, whose mean errors reached 21%)."}, "notes": ["Perturbation theory here doesn't take r²SCAN with spin, so the electronic permittivity is HSE06's, on the same structure.", "The indices and the reflectance, at normal incidence, hold well below the gap and above the vibrations, and the polarisability is by Clausius and Mossotti's relation. A single permittivity is a mean over directions, and the single index and the reflectance follow from the mean electronic permittivity. The principal indices are listed lowest first, and the birefringence is their spread.", "Tensors have x along a and y in the plane of a and b, and a Born tensor is that of the atom at its site's listed position, with a row for each direction of the field. An element's sites are numbered in the structure's order.", "The listed frequencies are harmonic, at Γ and transverse, with each degenerate set given once. Stability away from Γ wasn't calculated.", "The remaining notes are on the crystal's structure and ground state.", "r²SCAN+U can choose the wrong magnetic order, or give one to a crystal that really has none.", "With a U, an order of the d orbitals can distort a crystal far more than it really does."], "caution": "Some of these results are doubtful; see the notes after them.", "values": {"static_permittivity": null, "electronic_permittivity": 5.49, "ionic_permittivity": null, "refractive_index": 2.34, "principal_refractive_indices": [2.272, 2.374, 2.384], "birefringence": 0.112, "reflectance_below_the_gap": 0.162, "electronic_polarisability_Å3_per_formula_unit": 25.1, "static_permittivity_tensor": null, "electronic_permittivity_tensor": [[5.31, 0, 0.22], [0, 5.68, 0], [0.22, 0, 5.49]], "born_charges_e": [{"site": "Sr1", "mean": 2.54, "tensor": [[2.5, 0, 0.19], [0, 2.43, 0], [-0.1, 0, 2.71]]}, {"site": "Sr2", "mean": 2.52, "tensor": [[2.53, 0, -0.08], [0, 2.59, 0], [0.07, 0, 2.44]]}, {"site": "Cr", "mean": 6.33, "tensor": [[5.48, 0, 0.96], [0, 7.44, 0], [0.99, 0, 6.08]]}, {"site": "Ti", "mean": 7.3, "tensor": [[7.13, 0, 0.25], [0, 7.35, 0], [0.27, 0, 7.43]]}, {"site": "O1", "mean": -3.23, "tensor": [[-4.31, 0, 1.57], [0, -2.05, 0], [1.77, 0, -3.32]]}, {"site": "O2", "mean": -3.27, "tensor": [[-2.58, 1.05, -1.05], [0.95, -3.78, 1.41], [-1.06, 1.58, -3.44]]}, {"site": "O3", "mean": -2.87, "tensor": [[-4.03, 0, 1.59], [0, -1.77, 0], [1.49, 0, -2.82]]}, {"site": "O4", "mean": -3.25, "tensor": [[-2.44, -1.07, -1.04], [-1.12, -4.15, -1.57], [-1.04, -1.49, -3.17]]}], "infrared_active_frequencies_cm-1": [31, 63, 117, 127, 129, 145, 149, 155, 159, 167, 168, 246, 278, 279, 288, 357, 370, 383, 427, 430, 478, 510, 513, 539, 545, 546, 830], "permittivity_that_each_adds": null, "other_optical_frequencies_cm-1": [124, 125, 127, 137, 153, 160, 343, 366, 384, 405, 434, 481, 490, 568, 805], "highest_polar_longitudinal_frequency_cm-1": 838}, "structure": {"cell": {"a": 9.539, "b": 5.468, "c": 6.722, "beta": 90.55}, "sites": [["Sr", "2a", 0, 0, 0], ["Sr", "4i", 0.3333, 0, 0.665], ["Cr", "2c", 0, 0, 0.5], ["Ti", "4i", 0.3323, 0, 0.1692], ["O", "2b", 0, 0.5, 0], ["O", "4e", 0.25, 0.25, 0], ["O", "4i", 0.1693, 0, 0.3355], ["O", "8j", 0.0796, 0.2449, 0.6638]], "relaxed_in": "r²SCAN+U (U = 1 eV on Cr and 1.4 eV on Ti)", "starting_structure": "a calculated one from the Alexandria database"}, "ground_state": {"method": "r²SCAN+U", "program": "dft", "energy_above_hull_meV_per_atom": 10, "magnetic_order": "antiferromagnetic"}, "notes_on_the_results": {"notes": ["The static permittivity is too unsure to count as a result. A polar vibration, at 31 cm⁻¹, is too near zero to tell whether the crystal would distort, since for such a vibration a real frequency under 60 cm⁻¹ can't be told from an imaginary one. As calculated, the static permittivity would be 2428 along b, and from 56.2 to 618 in the plane of a and c, with a mean of 1034. The polar vibrations' mean frequency, weighted by what each adds and taken over inverse squares, is only roughly 34 cm⁻¹.", "The lowest optical vibration's kinetic energy is 73% O and 18% Ti, and the highest one's 96% O.", "Where the gap without exact exchange is narrow or closed, as it is here, HSE06's electronic permittivity can be far off.", "The structure's symmetry forbids piezoelectricity.", "A comparison in PBEsol, with a U of 2.8 eV on Cr, on the crystal relaxed again, gave no result. One of its runs stopped before its end. That relaxation, and any run in PBEsol with phonons or Berry phases, count in this record's times, but not in its values.", "The remaining notes are on the crystal's structure and ground state.", "The crystal's relaxation began in space group P-3m1 with 15 atoms in the primitive cell, and didn't keep that symmetry.", "In our tests on oxides of tetravalent or pentavalent Cr, so narrow a gap in r²SCAN with a U was typically a quarter of HSE06's. So it may be several times too narrow, though the only one that we could set against measurement was too wide."]}, "run_times": {"this_property": ["r²SCAN+U finite-difference Γ-point phonons with their ground state (30 atoms, 120 k-points, spin-polarised): 1.8 h on 16 vCPUs (AMD EPYC).", "r²SCAN+U single point with Berry-phase polarisation, 46 runs (30 atoms, 175 k-points, spin-polarised): 73 s to 3.3 min each on 16 vCPUs (AMD EPYC), summing to 1.8 h.", "HSE06 single point (30 atoms, 24 k-points, spin-polarised): 61 min on 16 vCPUs (AMD EPYC).", "HSE06 DFPT permittivity and Born charges with their ground state (30 atoms, 24 k-points, further k-points of its own for the field's response, spin-polarised): 68 min on 32 vCPUs (AMD EPYC).", "PBEsol+U single point, 6 runs (30 atoms, spin-polarised): from 21 s (36 k-points) to 62 s (144 k-points) on 16 vCPUs (AMD EPYC), summing to 3.2 min.", "PBEsol+U search for the lowest filling of the orbitals (30 atoms, 8 k-points, spin-polarised, light settings): 2.2 min on 4 vCPUs (AMD EPYC).", "PBEsol+U relaxation, 2 runs (30 atoms, spin-polarised): 54 s (120 k-points, 2 steps) and 1.7 min (64 k-points, 12 steps) on 16 vCPUs (AMD EPYC).", "PBEsol+U single point with band energies, 2 runs (30 atoms, 120 k-points, spin-polarised): 64 s (bands at 59 k-points) and 1.8 min (bands at 214 k-points) on 16 vCPUs (AMD EPYC).", "PBEsol+U DFPT Γ-point phonons, permittivity and Born charges with their ground state, unfinished (30 atoms, 120 k-points, spin-polarised): 5.4 h on 16 vCPUs (AMD EPYC).", "Together these used 199 vCPU-hours."]}}